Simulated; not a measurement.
{"formula": "Au2GaBi2", "space_group": "C2/m", "property": "orbital make-up of the electronic states", "method": {"name": "r²SCAN, with Löwdin's projections of the states", "program": "our DFT code", "known_error": "In our tests on 61 crystals, our DFT code and VASP agreed within 0.05 eV on a centre and 1 point on a share nine times in ten, but another choice of orbitals often changes a share by 10 to 60% of itself, and typically moves a centre by 0.1 eV, or by 0.3 for an early metal's d and 0.7 for a metal's p."}, "notes": ["Our DFT code projects the states on free atoms' orbitals, made orthogonal by Löwdin's method, and our own script averages over energy, so counts and shares are approximate.", "A shell's centre is the mean energy of the middle 80% of its filled states, over all its element's atoms, and its marks are the means around their 10% and 90% points. Its count includes its share of the bonds, so a formally empty shell has one too.", "Energies are from the Fermi level, and states are counted down to −12 eV, or −17 for Ga 4s, Ga 4p, Bi 6s and Bi 6p. A shell may have gaps between its marks, so its centre is a mean and needn't be a level. Weight in a distant band can pull a mark far out, and the centre too.", "Densities of states are of both spins, and are converged to about 5%, except beside narrow peaks and in dips. Those at the Fermi level are averaged over about 0.1 eV, so beside a steep edge they take in its tail.", "The rest of the states lies in shells that aren't named, such as most elements' outer s, or in no orbital, as between the atoms. Most metals' empty p shells aren't projected on, so their neighbours' counts and shares take in part of that weight.", "These states are calculated without spin–orbit coupling, which would split Au 5d and Bi 6p."], "caution": "The crystal's structure or ground state is in some doubt; see the notes after the results.", "values": {"filled_shells": {"Au 5d": {"electrons_per_atom": 9.6, "centre_eV": -4.95, "lower_mark_eV": -6.1, "upper_mark_eV": -3.6}, "Ga 4s": {"electrons_per_atom": 1.4, "centre_eV": -6.3, "lower_mark_eV": -9.2, "upper_mark_eV": -1.2}, "Ga 4p": {"electrons_per_atom": 2.1, "centre_eV": -4.07, "lower_mark_eV": null, "upper_mark_eV": -0.7}, "Bi 6s": {"electrons_per_atom": 1.9, "centre_eV": -10.92, "lower_mark_eV": -12.5, "upper_mark_eV": -4.8}, "Bi 6p": {"electrons_per_atom": 3.1, "centre_eV": -3.05, "lower_mark_eV": -6.7, "upper_mark_eV": -0.6}}, "states_at_the_fermi_level_per_eV_per_atom": 0.4, "mean_states_per_eV_per_atom_in_ranges_from_the_fermi_level": {"−1.5 to 0 eV": 0.42, "−0.3 to 0 eV": 0.42, "0 to 0.3 eV": 0.39, "0 to 1.5 eV": 0.4}, "shares_at_the_fermi_level_percent": {"Bi 6p": 55, "Ga 4p": 14, "Au 5d": 10, "Ga 4s": 6, "Bi 6s": 3, "the rest": 13}, "states_at_the_fermi_level_per_eV_per_atom_of_its_element": {"Au 5d": 0.1, "Ga 4s": 0.11, "Ga 4p": 0.28, "Bi 6s": 0.025, "Bi 6p": 0.55}}, "structure": {"cell": {"a": 13.341, "b": 3.998, "c": 10.791, "beta": 124.57}, "sites": [["Au", "4i", 0.0301, 0, 0.1528], ["Au", "4i", 0.1073, 0, 0.502], ["Ga", "4i", 0.2444, 0, 0.3973], ["Bi", "4i", 0.3355, 0, 0.904], ["Bi", "4i", 0.43, 0, 0.2641]], "relaxed_in": "r²SCAN", "starting_structure": "a calculated one from the Alexandria database"}, "ground_state": {"method": "r²SCAN", "program": "our DFT code", "energy_above_hull_meV_per_atom": 86, "magnetic_order": "none"}, "notes_on_the_results": {"notes": ["Part of Ga 4p lies far down, among the s bands, which pull its lower mark down to −9.2 eV, so that isn't given as a value.", "Within 1.5 eV of the Fermi level the density of states, per eV and atom and averaged over about 0.1 eV, is highest (0.45) at −0.90 eV. Within 1.5 eV of the Fermi level it is lowest (0.37) at +0.80 eV.", "The remaining notes are on the crystal's structure and ground state.", "The crystal's relaxation moved far from the starting structure."]}, "run_times": {"this_property": ["Our DFT code, r²SCAN single point with density of states (10 atoms, 10×10×10 k-mesh, 18×18×18 k-mesh for the density of states): 2.9 min on 16 vCPUs (AMD EPYC)."]}}